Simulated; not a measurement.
{"formula": "VCrRuSi", "space_group": "F-43m", "property": "relaxed structure and formation energy", "method": {"name": "r²SCAN", "program": "dft", "known_error": "On magnetic metals in our tests, it missed measured formation enthalpies by 0.08 eV per atom and volumes by 2% on average. Its competing phases and elements may have used any of our builds. Put on one zero, their energies agreed within 0.13 meV per atom in nine of ten, but about one magnetic run in fifty ended in another state."}, "notes": ["A learned potential took the relaxation's first steps, and DFT finished it. No distortion of lower symmetry was looked for, except any that an order of spins or orbitals brings, so the crystal may be unstable against one.", "The hull is built from a list of measured and predicted phases of these elements, in the same method. Most of those were relaxed by a learned potential and then loosely by DFT, which in a few left the potential's cell as it was.", "In our tests the cohesive energies of 22 transition metals missed by 0.4 eV per atom on average, and a compound carries its elements' errors in proportion.", "The states at the Fermi level are averaged over about 0.1 eV.", "Our list of phases has no other structure of this formula, so none was compared.", "r²SCAN puts the magnetic metals Cr, Fe and Co too low in energy beside many of their compounds, so one that has been made can seem unstable, most of all where that element is among its competing phases. In our tests, the formation energies of CoSb, Co₂P, Zr₂Co, HfCo₂, FeGe, FeSi and Cr₃Si lay about 0.1 to 0.2 eV per atom above measured ones, but those of Pt's alloys with Cr or Fe (CrPt₃, FePt, FePt₃ and Fe₃Pt) lay about as far below.", "r²SCAN can give a metal moments that are too large, or that the real one lacks, and can choose the wrong order."], "structure": {"cell": {"a": 5.845}, "sites": [["V", "4a", 0, 0, 0], ["Cr", "4c", 0.25, 0.25, 0.25], ["Ru", "4d", 0.75, 0.75, 0.75], ["Si", "4b", 0.5, 0.5, 0.5]], "relaxed_in": "r²SCAN", "before_relaxation": {"source": "a calculated one from the Open Quantum Materials Database", "space_group": "F-43m", "cell": {"a": 5.855}, "sites": [["V", "4a", 0, 0, 0], ["Cr", "4c", 0.25, 0.25, 0.25], ["Ru", "4d", 0.75, 0.75, 0.75], ["Si", "4b", 0.5, 0.5, 0.5]]}}, "values": {"formation_energy_eV_per_atom": -0.468, "energy_above_hull_meV_per_atom": 34, "cohesive_energy_eV_per_atom": 5.25, "band_gap_eV": 0.0, "states_at_fermi_level_per_eV_per_atom": 0.43, "unenhanced_sommerfeld_coefficient_mJ_per_K2_per_mol_of_atoms": 1.02, "density_g_per_cm3": 7.72, "volume_Å3_per_atom": 12.48, "magnetic_order": "ferrimagnetic", "kind_of_order_is_decided_in_this_method": true, "net_moment_μB_per_formula_unit": 1.0, "dimensions_of_bonding": 3, "is_polar": false, "nearest_neighbours_Å": {"Cr–Si": 2.53, "V–Cr": 2.53, "V–Ru": 2.53}, "neighbours": {"V": "4 Cr at 2.53 Å, 4 Ru at 2.53 Å and 6 Si at 2.92 Å", "Cr": "4 Si at 2.53 Å, 4 V at 2.53 Å and 6 Ru at 2.92 Å", "Ru": "4 V at 2.53 Å, 4 Si at 2.53 Å and 6 Cr at 2.92 Å", "Si": "4 Cr at 2.53 Å, 4 Ru at 2.53 Å and 6 V at 2.92 Å"}, "lowest_mixture_of_other_formulas": [{"formula": "Ru2CrSi", "space_group": "Fm-3m", "share_of_atoms": 0.429, "formation_energy_eV_per_atom": -0.519, "structure_is_from": "the Materials Project"}, {"formula": "VCr2Si", "space_group": "Fm-3m", "share_of_atoms": 0.286, "formation_energy_eV_per_atom": -0.346, "structure_is_by_analogy": true}, {"formula": "V5RuSi2", "space_group": "P-4m2", "share_of_atoms": 0.286, "formation_energy_eV_per_atom": -0.633, "structure_is_by_analogy": true}], "energy_above_that_mixture_meV_per_atom": 34}, "notes_on_the_results": {"notes": ["The formation energy is relative to bcc V, antiferromagnetic bcc Cr, hcp Ru and diamond Si."]}, "run_times": {"relaxation_and_ground_state": ["The learned potential PET-OMat, first guess at the structure, which DFT may not use (4 atoms): 5 s on 4 vCPUs (AMD EPYC).", "r²SCAN single point, 3 runs (4 atoms, spin-polarised): from 10 s (6×6×6 k-mesh) to 21 s (1,024 k-points, light settings) on 4 vCPUs (AMD EPYC), summing to 44 s.", "r²SCAN relaxation (4 atoms, 9×9×9 k-mesh, spin-polarised, 5 steps): 13 s on 4 vCPUs (AMD EPYC).", "r²SCAN relaxation (4 atoms, 16×16×16 k-mesh, spin-polarised, 4 steps): 11 s on 16 vCPUs (AMD EPYC).", "r²SCAN single point, 11 runs (light settings): from 6 s (4 atoms, 1,024 k-points) to 32 s (8 atoms, 512 k-points, spin-polarised) on 4 vCPUs (AMD EPYC), summing to 2.9 min.", "r²SCAN single point, 2 runs (16 atoms, 256 k-points, spin-polarised, light settings): 13 to 21 s each on 16 vCPUs (AMD EPYC).", "r²SCAN single point with band energies, 2 runs (4 atoms, 16×16×16 k-mesh, spin-polarised): 16 s (bands at 5 k-points) and 19 s (bands at 145 k-points) on 4 vCPUs (AMD EPYC).", "Together these used 30 vCPU-minutes."]}}